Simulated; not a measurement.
{"material": "amorphous SiO₂/largely crystalline HfO₂ with an oxide layer of 50% Al and 50% Dy", "family": "dipole layers between amorphous silica and largely crystalline hafnia", "design": {"dopant": "Al", "codopant": "Dy", "share": 50}, "added_cations_1e14_per_cm2": {"Al": 3.63, "Dy": 3.63}, "method": "Learned potentials made this structure. NEP89 quenched the two films, and PET-MAD relaxed them, and then, with every mass set to 25 u, melted the middle of the stack at 5000 K, held it at 3200 K for 4.5 ps, cooled it to 1400 K in 9 ps and then to 100 K, and relaxed it. r²SCAN in our DFT code at 500 eV (PAW, Γ point, dipole correction) then relaxed it for up to 12 steps, towards 0.12 eV/Å. Atoms tagged 0 stayed where the potentials put them, and those tagged 2 moved as one body. The undoped stacks' and crystalline oxides' values were calculated beforehand in our DFT code, with the same PAW files. A threshold shift is the vacuum step of a blank, which is the same stack with a layer of HfO₂, less this stack's. The learned potential is poor for open 4f shells, so it melted Y in place of Dy, and only the DFT relaxation tells the two apart. There Dy is trivalent, with its 4f electrons held in the core, so their levels are left out of the gap.", "check_against_measurements": "This method missed its check: for six elements, differences between mean shifts were 0.32 V off, where 0.25 was allowed and predicting no change gives 0.44. That supports a large change's direction, and not its size. The other quantities are unchecked. Measured with Al alone, in other stacks: +40 mV for each 10¹⁴/cm² (Suarez-Segovia et al., IEEE Electron Device Letters), and +0.12 V for 0.56 nm of its oxide (Zheng et al., IEEE Transactions on Electron Devices, 2022). Measured with Dy alone, in other stacks: about −0.25 V from a 1 nm cap, of which an unknown share reached the interface (Van Elshocht et al., Journal of Vacuum Science and Technology B 27, 209, 2009).", "limits": "There is no silicon channel, gate metal or fixed charge, and the layer was put at the interface by hand. The potentials have no explicit long-range electrostatics. PET-MAD's energies favour large dipoles more than r²SCAN's do, so it probably exaggerates differences between layers. The slab's free faces can set its gap. The melt's height is fixed by an assumed volume for each oxide, which the added thickness mostly repeats.", "note": "This is one small glass. Its step scatters from glass to glass by 0.6 to 1.2 V, depending on the layer, so only the mean of many is a prediction. A state's shares are as our DFT code divides it among the atoms, and another division would give other shares.", "caution": "Some of these results are doubtful; see the notes after them.", "zero_of_the_shifts": "The blank only adds HfO₂ to HfO₂, which should shift nothing, yet its vacuum step lies 0.26 ± 0.05 V from that of the stack with no layer, for an unknown cause. So the zero of these shifts is unsure by about that much, and those from the blank were mostly more negative than the measured ones. This layer's mean shift is negative from the blank and positive from the stack with no layer, so the calculation doesn't show which way it moves a threshold.", "threshold_shift_of_all_cells_V": {"mean": -0.203, "standard_error": 0.077, "cells": 127, "mean_from_the_stack_with_no_layer": 0.067}, "r2SCAN": {"vacuum_step_hafnia_less_silica_eV": -0.698, "slab_gap_eV": 4.357, "highest_filled_state_shares": {"Si": 0.0, "O": 0.96, "Hf": 0.04, "Dy": 0.0, "Al": 0.0}, "lowest_empty_state_shares": {"Si": 0.0, "O": 0.4, "Hf": 0.59, "Dy": 0.01, "Al": 0.0}, "threshold_shift_V": -0.264, "largest_force_left_eV_per_angstrom": 0.049, "dopants": {"Al": {"effective_coordination_number": 3.87, "oxygen_bond_angstrom": 1.76, "share_of_its_oxygens_on_Si": 0.38, "share_of_its_oxygens_on_Hf": 0.56}, "Dy": {"effective_coordination_number": 5.35, "oxygen_bond_angstrom": 2.279, "share_of_its_oxygens_on_Si": 0.32, "share_of_its_oxygens_on_Hf": 0.68}}, "Si_O_Si_bridges": 43, "oxygens_on_one_Si": 10, "O_O_bonds": 0}, "structure_from_the_learned_potentials": {"cell_angstrom": [10.5, 10.5, 29.0], "elements": "Si O Si O O Si Si O Si O O O O Si O Si O O O O Si O Si O O Si Si Si O O O O Si O O Si O O O Si O O O Si O Si O O O O O O O Si Si O O O O O O O Si Si Si O Si O O Si O O Hf Hf Hf Hf Hf O O O Hf Hf O Hf Hf O O O O O O Hf O O O O O O Hf Hf O Hf O O O O O O Hf O O O Hf O Hf O Hf Hf O O O O O Hf O Hf O O O O O Hf Hf O Hf Hf O O O O O O O O Dy O O O O O O Al O O Al O O O Dy Al O Dy Dy Al", "tags": "11110010100100000000010111100001010100101010001010110011000111111111001122212222211122112112121211111212111212122212112122121212122112212111212211111111111111111111", "positions_angstrom": [[7.132, 4.786, 9.153], [5.595, 2.06, 11.774], [0.862, 9.155, 14.32], [2.254, 8.29, 14.651], [0.617, 8.298, 5.828], [5.634, 7.336, 8.509], [4.905, 3.169, 10.812], [6.863, 6.361, 8.958], [8.882, 7.891, 13.17], [8.092, 10.269, 7.904], [0.619, 5.64, 5.964], [4.872, 7.951, 9.787], [3.835, 1.949, 5.338], [0.667, 4.243, 6.794], [4.625, 6.351, 7.683], [8.202, 0.136, 6.31], [4.425, 3.103, 7.579], [7.179, 9.641, 5.498], [0.771, 4.534, 8.392], [8.822, 2.155, 8.539], [4.677, 1.736, 8.418], [5.954, 4.025, 9.94], [8.435, 2.931, 7.172], [2.384, 8.973, 10.047], [7.965, 2.55, 13.954], [3.045, 5.633, 11.491], [4.868, 0.724, 12.454], [1.352, 7.004, 6.424], [7.817, 1.752, 6.187], [5.42, 7.312, 5.336], [9.778, 3.491, 6.472], [10.246, 9.674, 10.358], [3.579, 0.453, 5.981], [9.591, 1.33, 12.052], [2.006, 3.444, 6.361], [3.794, 8.617, 10.788], [9.753, 10.49, 5.83], [1.272, 7.04, 8.057], [0.466, 10.155, 15.55], [5.799, 8.831, 5.903], [4.533, 9.855, 11.538], [2.869, 7.014, 5.876], [2.466, 2.473, 15.287], [7.788, 0.97, 8.953], [6.238, 1.427, 8.742], [0.658, 9.84, 6.326], [8.396, 4.775, 10.126], [2.009, 0.063, 5.771], [0.089, 6.017, 10.45], [0.725, 9.852, 7.935], [7.899, 0.4, 10.438], [10.255, 7.959, 14.034], [3.978, 0.544, 7.559], [3.627, 3.347, 6.184], [9.267, 2.648, 13.055], [1.552, 0.956, 10.141], [5.976, 8.555, 7.496], [4.214, 4.76, 5.585], [7.401, 4.099, 7.695], [9.377, 0.499, 18.964], [8.809, 6.564, 12.237], [4.014, 2.201, 9.839], [9.346, 5.354, 11.284], [1.127, 5.885, 9.21], [9.163, 10.401, 11.316], [4.017, 4.329, 11.576], [1.149, 10.033, 9.552], [9.557, 4.026, 12.207], [4.566, 9.791, 5.42], [4.319, 6.324, 6.08], [8.625, 9.285, 12.352], [2.561, 5.759, 9.968], [6.878, 4.369, 22.132], [9.465, 2.616, 23.23], [4.215, 9.618, 23.223], [0.71, 3.754, 18.301], [9.467, 9.615, 23.228], [8.318, 0.869, 23.656], [5.469, 6.117, 21.647], [2.747, 6.118, 21.843], [1.631, 4.369, 22.134], [0.255, 9.588, 19.476], [7.91, 6.352, 18.234], [7.583, 2.647, 19.087], [9.464, 6.114, 23.23], [5.509, 4.371, 23.607], [1.607, 9.634, 18.043], [5.676, 2.863, 18.619], [0.258, 7.871, 23.596], [4.1, 7.577, 19.539], [1.934, 4.207, 19.969], [1.631, 7.869, 22.126], [5.56, 8.577, 15.442], [8.317, 4.369, 23.658], [3.488, 1.243, 13.01], [0.258, 4.364, 23.604], [7.828, 1.974, 17.121], [0.912, 4.39, 16.423], [5.854, 6.219, 19.319], [3.176, 9.451, 19.447], [4.253, 0.681, 19.109], [6.88, 7.864, 22.128], [7.814, 10.418, 15.462], [2.744, 2.621, 21.846], [7.096, 0.879, 20.022], [3.893, 9.356, 17.424], [6.58, 9.531, 17.936], [0.22, 2.611, 21.648], [4.08, 7.561, 16.383], [7.999, 6.115, 21.836], [5.577, 6.686, 17.338], [5.466, 2.627, 21.647], [6.882, 0.869, 22.128], [2.744, 9.619, 21.835], [7.824, 9.518, 19.455], [5.507, 0.87, 23.595], [9.321, 0.354, 16.762], [2.548, 6.167, 19.35], [8.318, 7.861, 23.656], [0.285, 1.913, 16.922], [7.994, 2.62, 21.842], [3.068, 7.872, 23.653], [9.084, 9.027, 17.578], [4.215, 2.62, 23.233], [1.662, 7.999, 20.039], [1.629, 0.868, 22.129], [9.354, 3.774, 19.042], [3.068, 0.867, 23.654], [4.278, 4.902, 19.496], [0.217, 9.62, 21.643], [5.509, 7.869, 23.599], [3.979, 2.858, 19.579], [6.575, 2.018, 15.43], [3.067, 4.372, 23.663], [4.216, 6.119, 23.232], [9.187, 6.012, 19.661], [5.467, 9.614, 21.64], [9.364, 8.089, 19.943], [5.553, 3.609, 15.53], [7.11, 4.599, 20.017], [0.224, 6.114, 21.649], [6.772, 7.866, 20.084], [0.258, 0.864, 23.602], [7.991, 9.616, 21.846], [1.545, 1.377, 12.277], [5.96, 0.304, 13.589], [4.98, 1.036, 16.306], [7.663, 7.952, 14.243], [0.452, 5.817, 18.763], [2.052, 5.61, 12.754], [1.075, 9.964, 12.966], [0.798, 2.922, 15.5], [1.699, 0.482, 20.087], [3.574, 7.291, 11.908], [2.784, 6.915, 13.687], [2.927, 6.16, 17.417], [0.137, 2.546, 13.94], [3.81, 6.186, 14.871], [3.58, 4.216, 16.073], [5.212, 0.052, 17.694], [2.766, 2.794, 17.969], [2.514, 0.815, 16.713], [7.434, 7.81, 16.645], [6.685, 9.48, 14.448]]}, "structure_after_r2SCAN": {"cell_angstrom": [10.5, 10.5, 29.0], "elements": "Si O Si O O Si Si O Si O O O O Si O Si O O O O Si O Si O O Si Si Si O O O O Si O O Si O O O Si O O O Si O Si O O O O O O O Si Si O O O O O O O Si Si Si O Si O O Si O O Hf Hf Hf Hf Hf O O O Hf Hf O Hf Hf O O O O O O Hf O O O O O O Hf Hf O Hf O O O O O O Hf O O O Hf O Hf O Hf Hf O O O O O Hf O Hf O O O O O Hf Hf O Hf Hf O O O O O O O O Dy O O O O O O Al O O Al O O O Dy Al O Dy Dy Al", "tags": "11110010100100000000010111100001010100101010001010110011000111111111001122212222211122112112121211111212111212122212112122121212122112212111212211111111111111111111", "positions_angstrom": [[7.186, 4.8, 9.144], [5.755, 2.019, 11.698], [1.075, 9.12, 14.133], [2.433, 8.252, 14.516], [0.617, 8.298, 5.828], [5.634, 7.336, 8.509], [5.004, 3.145, 10.808], [6.863, 6.361, 8.958], [9.054, 7.864, 13.047], [8.092, 10.269, 7.904], [0.619, 5.64, 5.964], [4.9, 7.94, 9.78], [3.835, 1.949, 5.338], [0.667, 4.243, 6.794], [4.625, 6.351, 7.683], [8.202, 0.136, 6.31], [4.425, 3.103, 7.579], [7.179, 9.641, 5.498], [0.771, 4.534, 8.392], [8.822, 2.155, 8.539], [4.677, 1.736, 8.418], [6.058, 4.01, 9.958], [8.435, 2.931, 7.172], [2.428, 8.957, 10.007], [8.091, 2.517, 13.834], [3.128, 5.596, 11.422], [5.021, 0.682, 12.372], [1.352, 7.004, 6.424], [7.817, 1.752, 6.187], [5.42, 7.312, 5.336], [9.778, 3.491, 6.472], [10.303, 9.644, 10.323], [3.579, 0.453, 5.981], [9.711, 1.315, 11.949], [2.006, 3.444, 6.361], [3.826, 8.609, 10.768], [9.753, 10.49, 5.83], [1.272, 7.04, 8.057], [0.638, 10.083, 15.365], [5.799, 8.831, 5.903], [4.617, 9.832, 11.467], [2.869, 7.014, 5.876], [2.639, 2.315, 15.092], [7.788, 0.97, 8.953], [6.238, 1.427, 8.742], [0.658, 9.84, 6.326], [8.519, 4.805, 10.019], [2.009, 0.063, 5.771], [0.211, 6.029, 10.448], [0.725, 9.852, 7.935], [7.934, 0.377, 10.423], [10.496, 7.918, 13.772], [3.978, 0.544, 7.559], [3.627, 3.347, 6.184], [9.393, 2.625, 12.951], [1.611, 0.953, 10.069], [5.976, 8.555, 7.496], [4.214, 4.76, 5.585], [7.401, 4.099, 7.695], [9.623, 0.308, 18.776], [8.873, 6.551, 12.121], [4.054, 2.211, 9.852], [9.448, 5.34, 11.209], [1.202, 5.87, 9.188], [9.232, 10.397, 11.26], [4.121, 4.315, 11.558], [1.196, 10.022, 9.528], [9.66, 4.006, 12.107], [4.566, 9.791, 5.42], [4.319, 6.324, 6.08], [8.712, 9.288, 12.315], [2.657, 5.688, 9.892], [7.133, 4.152, 21.918], [9.72, 2.399, 23.017], [4.47, 9.402, 23.01], [0.946, 3.571, 18.136], [9.723, 9.399, 23.014], [8.574, 0.653, 23.442], [5.724, 5.9, 21.434], [3.002, 5.901, 21.629], [1.886, 4.152, 21.921], [0.502, 9.389, 19.258], [8.174, 6.12, 18.008], [7.84, 2.455, 18.933], [9.72, 5.898, 23.016], [5.764, 4.155, 23.393], [1.841, 9.465, 17.824], [5.936, 2.637, 18.457], [0.514, 7.654, 23.383], [4.353, 7.373, 19.325], [2.192, 3.992, 19.775], [1.887, 7.653, 21.913], [5.762, 8.427, 15.264], [8.572, 4.152, 23.445], [3.652, 1.258, 12.886], [0.513, 4.148, 23.391], [8.08, 1.86, 16.959], [1.176, 4.243, 16.266], [6.102, 6.002, 19.108], [3.428, 9.254, 19.254], [4.494, 0.493, 18.947], [7.136, 7.647, 21.915], [8.01, 10.364, 15.285], [3.0, 2.404, 21.633], [7.34, 0.659, 19.815], [4.136, 9.191, 17.253], [6.801, 9.343, 17.74], [0.475, 2.394, 21.435], [4.323, 7.405, 16.235], [8.254, 5.898, 21.623], [5.818, 6.501, 17.141], [5.721, 2.41, 21.434], [7.137, 0.652, 21.915], [2.999, 9.403, 21.622], [8.056, 9.311, 19.247], [5.763, 0.654, 23.382], [9.528, 0.223, 16.592], [2.79, 5.967, 19.16], [8.574, 7.645, 23.442], [0.503, 1.783, 16.785], [8.249, 2.404, 21.628], [3.323, 7.656, 23.44], [9.279, 8.869, 17.357], [4.47, 2.404, 23.019], [1.917, 7.804, 19.824], [1.884, 0.652, 21.915], [9.605, 3.589, 18.889], [3.323, 0.65, 23.441], [4.526, 4.696, 19.274], [0.472, 9.403, 21.429], [5.764, 7.652, 23.386], [4.226, 2.658, 19.389], [6.766, 1.917, 15.328], [3.323, 4.155, 23.45], [4.472, 5.903, 23.019], [9.428, 5.824, 19.463], [5.722, 9.398, 21.426], [9.624, 7.883, 19.709], [5.73, 3.497, 15.427], [7.35, 4.394, 19.814], [0.479, 5.897, 21.436], [7.051, 7.631, 19.866], [0.514, 0.647, 23.389], [8.246, 9.399, 21.633], [1.701, 1.425, 12.193], [6.112, 0.213, 13.478], [5.189, 0.875, 16.151], [7.9, 7.87, 14.17], [0.709, 5.624, 18.589], [2.112, 5.551, 12.665], [1.314, 9.97, 12.81], [0.993, 2.78, 15.361], [1.959, 0.271, 19.881], [3.618, 7.256, 11.841], [2.877, 6.833, 13.603], [3.164, 5.974, 17.24], [0.27, 2.516, 13.815], [3.952, 6.072, 14.708], [3.726, 4.082, 15.902], [5.449, -0.112, 17.532], [3.02, 2.604, 17.766], [2.756, 0.669, 16.552], [7.669, 7.593, 16.459], [6.877, 9.396, 14.331]]}, "notes_on_the_results": {"known_limit": "Where our DFT code holds a lanthanide's 4f shell in the core, it uses pslibrary's PAW files with an added f projector. That projector was set by agreement with VASP, so a repeat in VASP isn't wholly independent. "}, "run_times": ["melt and quench of 2 cells with the learned potential PET-MAD, 64 runs (164 atoms): 2,225 to 6,183 s each on 4 vCPUs (AMD EPYC, Intel Xeon).", "r²SCAN relaxation in our DFT code, 128 runs (164 atoms): 113 to 864 s each on 16 vCPUs (AMD EPYC, Intel Xeon).", "HSE06 single point in our DFT code, 4 runs (164 atoms): 510 to 821 s each on 16 vCPUs (AMD EPYC, Intel Xeon)."]}